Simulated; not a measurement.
{"subject": "a clean grain boundary", "material": "Os (hcp)", "boundary": "(21-32) twin boundary", "method": "Plane-wave PAW DFT in our DFT code, at 0 K, without vibrations or spin–orbit coupling. The cell is a periodic bicrystal of 60 atoms, with two equivalent boundaries about 13 Å apart. r²SCAN relaxed its atoms (to 0.01 eV/Å, from a shaken start in place of the program's test for saddles) and its third vector, with the other two held at r²SCAN's bulk lattice. The boundary's energy is the bicrystal's excess over the perfect crystal, on the same k-points in the plane. The work of separation is the energy to part one boundary into two faces in the same repeat, so it has no plastic work and no larger reconstruction. The faces are as the cut leaves them, and may keep part of the boundary. r²SCAN relaxed the faces on a coarser mesh, and their energy is on the bicrystal's. The values in PBEsol and RPBE are single points on r²SCAN's structures, scaled evenly to each method's own bulk volume. The bicrystal's mesh has 96 k-points, a Gaussian smearing of 0.15 eV is extrapolated to none, and the smooth cutoff's middle is 540 eV in r²SCAN, 450 eV in PBEsol and 450 eV in RPBE. The search for lower electronic states was on for these energies.", "search": "Potentials only proposed the structures. 574 trials, many with annealing, varied the grains' slide and the boundary's number of atoms, in repeats of up to 2 coincidence cells. Most ran on the learned potential NEP89, and the learned potential PET-MAD ranked the best. The first two searches, which were independent, ended on the same energy. r²SCAN relaxed 4 candidates, and this is the lowest that ended soundly, or the simplest within 0.003 J/m² plus 0.7% of it. The cut is the weakest that the potential found among 36 flat and wavy ones, with the two weakest compared in r²SCAN.", "lab_check": "This sort missed its lab check, of clean boundaries in metals. The median of three of our higher-energy boundaries stood for a polycrystal. The energies were measured hot, and ours are at 0 K. Works of separation are unchecked.", "our_tests": "These are of samples from all our crystals. Of 62 boundaries searched again, about three times as long and from other seeds, 4 fell by 3 to 5% in energy and no other by over 1%. In 30, grains 1.7 times as thick changed the energy by 1.3% on average (at most 6.5%), and the excess volume by 0.03 Å (10% of its mean). Relaxing 13 again, with no symmetry and the program's own tolerances and test for saddles, left 12 within 0.5%, while one grain of the other transformed. On six, VASP's r²SCAN was within 3% of our DFT code's in the work of separation, and in the energy within 4%, or 0.003 J/m² for a twin of 0.02.", "geometry": {"relation": "The upper grain is the lower one turned by 180° about the boundary's normal.", "disorientation_deg": 50, "lower_grain's_directions": {"x": "[2-1-1-3]"}, "r²SCAN_lattice_constants_A": [2.738, 2.738, 4.318], "in_series": ["twins by 180° about the boundary's normal"]}, "boundary_energy_J_m2": {"r²SCAN": 2.576, "PBEsol": 2.683, "RPBE": 2.364}, "work_of_separation_J_m2": {"r²SCAN": 5.73, "PBEsol": 6.03, "RPBE": 4.89}, "agreement": "The methods agree on the sign of the boundary's energy, and span 12% of r²SCAN's value. The methods agree on the sign of the work of separation, and span 20% of r²SCAN's value.", "r²SCAN_plain_faces": {"about": "r²SCAN relaxed the perfect crystal's slab, 14 Å thick or more and in its smallest repeat, at the flat cut on this plane that the potential found weakest. Where the grains' planes differ, it's the mean of their two slabs. The work to those faces is the work of that cleaving less the boundary's energy.", "work_of_cleaving_the_perfect_crystal_J_m2": 8.31, "work_of_separation_to_those_faces_J_m2": 5.74}, "r²SCAN_form": {"about": "A bond joins atoms within 3.28 Å. An atom is disturbed if its nearest shells, of twelve or more atoms, lie, as a root mean square, over a tenth of the shortest bond from their places in either grain. A hole's radius is the distance from its middle to the nearest nucleus. Counts are for one boundary.", "excess_volume_A3_per_A2": 0.33, "repeat_in_coincidence_cells": 1, "repeat's_area_A2": 33.9, "the_boundary's_plane_is": "no mirror or glide plane", "disturbed_atoms_per_nm2": 41.3, "net_bonds_missing_per_nm2": 17.7, "bonds_cut_in_separation_per_nm2": 53.2, "shortest_distances_A": {"bicrystal": {"Os–Os": 2.49}, "bulk": {"Os–Os": 2.68}}, "roomiest_hole's_radius_A": {"bicrystal": 2.07, "bulk": 1.91}}, "r²SCAN_sites": {"about": "The 12 most disturbed of the boundary's unlike sites, and then the bulk's.", "columns": ["element", "height_over_the_boundary_A", "in_each_repeat", "bonds", "shortest_bond_A", "mean_bond_A", "voronoi_volume_A3", "bader_charge_e"], "rows": [["Os", 0.05, 1, 10, 2.51, 2.62, 13.7, -0.04], ["Os", -0.41, 1, 11, 2.49, 2.72, 14.5, -0.02], ["Os", 0.38, 1, 11, 2.72, 2.84, 17.2, -0.01], ["Os", -1.04, 1, 10, 2.53, 2.73, 15.8, 0.0], ["Os", 0.83, 1, 11, 2.53, 2.77, 15.4, 0.05], ["Os", -1.28, 1, 12, 2.67, 2.77, 15.1, -0.02], ["Os", 1.89, 1, 11, 2.49, 2.66, 13.6, -0.02], ["Os", 2.28, 1, 12, 2.59, 2.76, 15.0, 0.01], ["Os", 2.55, 1, 11, 2.63, 2.7, 14.6, 0.01], ["Os", 1.41, 1, 12, 2.63, 2.73, 14.4, -0.04], ["Os", -2.29, 1, 11, 2.51, 2.67, 14.0, -0.01], ["Os", -1.91, 1, 12, 2.65, 2.72, 14.3, -0.02], ["Os", "bulk", null, 12, 2.68, 2.71, 14.0, 0.0]]}, "r²SCAN_other_forms": [{"repeat_in_coincidence_cells": 2, "boundary_energy_J_m2": 2.787, "excess_volume_A3_per_A2": 0.39}, {"repeat_in_coincidence_cells": 1, "boundary_energy_J_m2": 2.824, "excess_volume_A3_per_A2": 0.39}], "r²SCAN_structure": {"about": "The relaxed bicrystal, in Cartesian Å. One boundary lies at z = 12.74, and the other at about 0.", "cell": [[5.113, 0.0, 0.0], [2.18, 6.624, 0.0], [0.0, 0.0, 25.486]], "atoms": ["Os 3.24 3.26 0.05", "Os 2.43 5.84 0.38", "Os 2.31 1.00 0.83", "Os 4.92 1.75 1.41", "Os 1.56 3.75 1.89", "Os 4.10 4.26 2.28", "Os 5.94 6.21 2.55", "Os 1.23 0.12 3.05", "Os 3.04 2.08 3.36", "Os 5.59 2.63 3.95", "Os 2.33 4.59 4.25", "Os 4.88 5.14 4.79", "Os 4.50 0.44 5.01", "Os 1.94 1.01 5.57", "Os 3.77 2.96 5.86", "Os 1.21 3.52 6.42", "Os 3.04 5.47 6.71", "Os 5.59 6.05 7.27", "Os 5.23 1.33 7.51", "Os 2.68 1.90 8.04", "Os 4.53 3.86 8.34", "Os 1.98 4.41 8.93", "Os 3.76 6.38 9.23", "Os 4.15 0.28 9.77", "Os 0.87 2.23 9.94", "Os 3.40 2.78 10.45", "Os 5.24 4.70 10.84", "Os 2.70 5.31 11.46", "Os 2.33 0.64 11.70", "Os 1.54 3.00 12.33", "Os 4.05 3.36 12.80", "Os 4.87 0.78 13.12", "Os 4.98 5.62 13.57", "Os 2.37 4.87 14.16", "Os 5.73 2.88 14.64", "Os 3.19 2.36 15.02", "Os 1.35 0.41 15.29", "Os 6.06 6.50 15.80", "Os 4.26 4.54 16.11", "Os 1.71 3.99 16.70", "Os 4.96 2.03 16.99", "Os 2.41 1.48 17.53", "Os 2.79 6.19 17.76", "Os 5.35 5.62 18.31", "Os 3.52 3.66 18.61", "Os 6.08 3.11 19.16", "Os 4.25 1.15 19.45", "Os 1.70 0.58 20.01", "Os 2.06 5.29 20.25", "Os 4.61 4.73 20.79", "Os 2.77 2.77 21.08", "Os 5.32 2.21 21.67", "Os 3.53 0.25 21.98", "Os 3.14 6.35 22.52", "Os 6.43 4.40 22.69", "Os 3.90 3.85 23.19", "Os 2.06 1.92 23.58", "Os 4.59 1.31 24.20", "Os 4.97 5.98 24.45", "Os 5.75 3.62 25.08"]}, "notes_on_the_results": {"doubts": ["In r²SCAN the cleaved cell is spin-polarised."]}, "run_times": ["search for the boundary's low forms, on the learned potential NEP89 (in LAMMPS) and the learned potential PET-MAD, 2 runs: 345 to 506 s each on 16 vCPUs (AMD EPYC).", "r²SCAN relaxation of the bulk, in our DFT code (2 atoms): 34 s on 16 vCPUs (AMD EPYC).", "r²SCAN relaxation of one form of the boundary, with single points of it and of the perfect crystal, in our DFT code, 4 runs (58 to 118 atoms): 351 to 1,091 s each on 16 vCPUs (Intel Xeon).", "r²SCAN single points of the bicrystal and the perfect crystal, in our DFT code (60 atoms): 1,095 s on 16 vCPUs (Intel Xeon).", "search for the weakest cut, on the learned potential PET-MAD (60 atoms): 104 s on 16 vCPUs (AMD EPYC).", "r²SCAN relaxation and single point of the cleaved cell, in our DFT code, 2 runs (60 atoms): 1,062 to 8,705 s each on 16 vCPUs (Intel Xeon).", "PBEsol relaxation of the bulk, in our DFT code (2 atoms): 21 s on 16 vCPUs (AMD EPYC).", "PBEsol single points of the bicrystal and the perfect crystal, in our DFT code (60 atoms): 28 s on one H100.", "PBEsol single point of the cleaved cell, in our DFT code (60 atoms): 29 s on one H100.", "RPBE relaxation of the bulk, in our DFT code (2 atoms): 18 s on 16 vCPUs (AMD EPYC).", "RPBE single points of the bicrystal and the perfect crystal, in our DFT code (60 atoms): 21 s on one H100.", "RPBE single point of the cleaved cell, in our DFT code (60 atoms): 26 s on one H100.", "r²SCAN single points of the bicrystal and the perfect crystal, in our DFT code, 2 runs (58 to 118 atoms): 33 to 80 s each on one H100.", "search for the perfect crystal's weakest flat cut, on the learned potential PET-MAD (34 atoms): 26 s on 8 vCPUs (AMD EPYC).", "r²SCAN relaxation and single point of the cleaved cell, in our DFT code (34 atoms): 34 s on one H100."]}